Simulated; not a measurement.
{"material": "Ag(111) on Ta₃N₅(011) (pseudobrookite structure)", "family": "metal films on covalent crystals", "design": {"metal": "Ag(111)", "substrate": "Ta3N5(011)"}, "interface": "Ag(111) on Ta₃N₅(011) (pseudobrookite structure)", "metal_structure": "fcc", "model": "A clean film on a clean face, at 0 K. It is strained to a common cell with at least six of its atoms to a layer, and never to a smaller one or a multiple of that, even where the two lattices match, so it usually meets the face at many different sites. The work of adhesion is the work to part them, or twice the metal's surface energy if that is less. The contact angle follows from it by the Young–Dupré equation.", "method": "r²SCAN+rVV10 with PAW at 450 eV, in the DFT code. The learned potential PET-MAD searched for the face's reconstruction and the film's placing, and DFT relaxed the lowest that it found, with the ceramic's lower half held and the film's outer layers rigid. There is no dipole correction. Each material's crystal and surface energy, and an insulator's band edges, were calculated once beforehand, and aren't among this design's timed runs.", "check_against_measurements": {"summary": "This method failed its check. The work of adhesion was compared with published wetting, mostly read at second hand. Nearly all is of liquid drops, whose works were divided by 0.78, the median ratio of the liquids' measured tensions to the calculated surface energies. On 27 pairs, changes were 0.65 J/m² off, where 0.45 was allowed and predicting none gives 0.61, and the values were 0.7 J/m² too high on average, perhaps because the measured faces were oxidised. Changes of metal on one crystal were 0.44 off, against 0.70, and changes of crystal 0.92, against 0.36. The angle was not scored, and the height and the barrier are unchecked. Only six of the listed crystals were compared, and no film of Sb, Bi or a compound.", "properties": {}}, "warnings": ["A barrier below about 1 eV may be no barrier at all, since r²SCAN's Fermi level stops near its own conduction edge, which lies up to 0.8 eV below HSE06's."], "work_of_adhesion_J_per_m2": 0.97, "work_to_part_J_per_m2": 0.97, "work_to_part_before_sides_relax_J_per_m2": 1.26, "work_to_part_by_PET_MAD_J_per_m2": 0.67, "contact_angle_degrees": 103, "metal_surface_energy_J_per_m2": 1.24, "ceramic_surface_energy_mean_of_both_faces_J_per_m2": 1.81, "first_layer_above_highest_ceramic_atom_angstrom": 1.54, "first_layer_to_nearest_ceramic_atom": {"Ag–N": {"least_angstrom": 2.16, "mean_angstrom": 2.75}, "Ag–Ta": {"least_angstrom": 2.75, "mean_angstrom": 3.36}}, "in_the_top_angstrom_of_a_cell_of_the_bare_face": "2 N and 1 Ta", "area_angstrom2": 112.2, "film_principal_strains": [0.0601, -0.0187], "angle_as_laid_between_film_shortest_in_plane_bond_and_face_shortest_repeat_degrees": 18.8, "k_mesh": [4, 2, 1], "electron_barrier_with_HSE06_edges_eV": 0.04, "ceramic_HSE06_gap_on_its_mesh_eV": 2.29, "barrier_range_over_the_middle_atoms_eV": 0.82, "barrier_definition": "The bulk's HSE06 conduction edge, lined up on the electrostatic potential at the slab's middle atoms, less the slab's r²SCAN+rVV10 Fermi level. The range is the span of those atoms' line-ups. That span is between single sites of a thin, relaxed slab, and isn't the mean's error. In 173 test designs the innermost atoms alone moved the mean by at most about 0.25 eV.", "bulk_HSE06_and_r2SCAN_edges_seconds_on_16_CPUs": 50, "crystals": ["Ta₃N₅ is indexed in Cmcm, with a = 3.869 Å, b = 10.242 Å, c = 10.269 Å, as DFT relaxed it. It started from the Crystallography Open Database's entry 1005006, which PET-MAD relaxed first."], "structure_relaxed_by_PET_MAD": {"cell_angstrom": [[-7.737, 0.0, 0.0], [-3.869, -14.504, 0.0], [0.0, 0.0, 31.045]], "elements": ["N", "N", "Ta", "Ta", "N", "N", "N", "N", "Ta", "Ta", "N", "N", "Ta", "Ta", "N", "N", "N", "N", "Ta", "Ta", "N", "N", "Ta", "Ta", "N", "N", "N", "N", "Ta", "Ta", "N", "N", "N", "N", "Ta", "Ta", "N", "N", "N", "N", "Ta", "Ta", "N", "N", "Ta", "Ta", "N", "N", "N", "N", "Ta", "Ta", "N", "N", "Ta", "Ta", "N", "N", "N", "N", "Ta", "Ta", "N", "N", "N", "N", "Ta", "Ta", "N", "N", "N", "N", "Ta", "Ta", "N", "N", "Ta", "Ta", "N", "N", "N", "N", "Ta", "Ta", "N", "N", "Ta", "Ta", "N", "N", "N", "N", "Ta", "Ta", "N", "N", "Ag", "Ag", "Ag", "Ag", "Ag", "Ag", "Ag", "Ag", "Ag", "Ag", "Ag", "Ag", "Ag", "Ag", "Ag", "Ag", "Ag", "Ag", "Ag", "Ag", "Ag", "Ag", "Ag", "Ag", "Ag", "Ag", "Ag", "Ag", "Ag", "Ag", "Ag", "Ag", "Ag", "Ag", "Ag", "Ag", "Ag", "Ag", "Ag", "Ag", "Ag", "Ag", "Ag", "Ag", "Ag", "Ag", "Ag", "Ag", "Ag", "Ag", "Ag", "Ag", "Ag", "Ag", "Ag", "Ag", "Ag", "Ag", "Ag", "Ag"], "positions_angstrom": [[-3.87, -14.018, 5.5], [-7.739, -14.018, 5.5], [-5.804, -14.199, 6.056], [-9.673, -14.199, 6.056], [-7.738, -7.69, 6.424], [-3.87, -7.69, 6.424], [-5.804, -5.202, 6.699], [-1.935, -5.202, 6.699], [-7.738, -5.912, 7.091], [-3.869, -5.912, 7.091], [-5.804, -1.407, 6.981], [-1.935, -1.407, 6.981], [-5.804, -3.302, 7.47], [-1.935, -3.302, 7.47], [-7.738, -10.848, 7.608], [-3.87, -10.848, 7.608], [-7.738, -3.711, 7.864], [-3.869, -3.711, 7.864], [-5.804, -11.228, 8.118], [-9.673, -11.228, 8.118], [-5.804, -13.342, 7.839], [-9.673, -13.342, 7.839], [-7.738, -8.68, 8.02], [-3.87, -8.68, 8.02], [-5.804, -9.166, 8.497], [-9.672, -9.166, 8.497], [-7.738, -6.722, 8.84], [-3.869, -6.722, 8.84], [-5.804, -0.456, 8.973], [-1.935, -0.456, 8.973], [-5.804, -2.672, 9.39], [-1.935, -2.672, 9.39], [-7.738, -0.794, 9.492], [-3.869, -0.794, 9.492], [-7.738, -3.066, 9.862], [-3.869, -3.066, 9.862], [-5.804, -11.399, 10.029], [-9.673, -11.399, 10.029], [-7.738, -8.938, 10.435], [-3.869, -8.938, 10.435], [-5.803, -9.448, 10.703], [-9.672, -9.448, 10.703], [-7.737, -4.803, 10.712], [-3.869, -4.803, 10.712], [-7.737, -6.84, 10.85], [-3.869, -6.84, 10.85], [-5.803, -14.38, 11.139], [-9.672, -14.38, 11.139], [-5.803, -7.319, 11.331], [-9.672, -7.319, 11.331], [-7.737, -0.329, 11.654], [-3.87, -0.331, 11.652], [-7.738, -2.367, 11.802], [-3.862, -2.37, 11.801], [-5.804, -12.315, 11.8], [-9.674, -12.311, 11.803], [-7.739, -12.777, 12.115], [-3.87, -12.777, 12.113], [-5.799, -10.357, 12.456], [-9.674, -10.357, 12.46], [-7.739, -4.101, 12.621], [-3.866, -4.103, 12.622], [-7.736, -6.356, 12.965], [-3.868, -6.366, 12.975], [-5.803, -4.433, 13.123], [-1.934, -4.434, 13.129], [-5.803, -6.685, 13.438], [-1.928, -6.688, 13.442], [-7.723, -0.466, 13.713], [-3.874, -0.474, 13.7], [-5.804, -12.569, 14.05], [-9.678, -12.568, 14.056], [-7.741, -12.996, 14.533], [-3.874, -12.993, 14.548], [-5.824, -8.382, 14.489], [-9.623, -8.386, 14.482], [-5.806, -10.511, 14.366], [-9.671, -10.509, 14.372], [-7.741, -3.428, 14.674], [-3.868, -3.436, 14.676], [-7.736, -10.87, 14.921], [-3.872, -10.863, 14.926], [-5.806, -3.88, 15.08], [-1.934, -3.883, 15.089], [-5.804, -5.834, 15.442], [-1.913, -5.842, 15.439], [-7.738, -1.327, 15.425], [-3.876, -1.327, 15.416], [-5.803, -1.968, 15.862], [-1.936, -1.956, 15.861], [-7.746, -13.999, 16.155], [-3.908, -14.0, 16.184], [-5.779, -7.579, 16.25], [-9.651, -7.587, 16.254], [-7.717, -7.894, 16.876], [-3.847, -7.874, 16.679], [-13.546, -16.399, 18.306], [-18.357, -15.359, 18.465], [-15.536, -14.341, 18.408], [-14.233, -19.232, 18.495], [-19.16, -18.206, 18.461], [-16.331, -17.299, 18.421], [-15.128, -22.108, 18.793], [-19.81, -21.019, 18.666], [-17.055, -20.038, 18.619], [-15.897, -25.024, 18.431], [-20.829, -24.167, 18.56], [-18.071, -23.284, 18.735], [-16.532, -27.928, 18.278], [-21.506, -26.929, 18.45], [-18.665, -26.045, 18.466], [-15.178, -16.033, 20.739], [-12.381, -15.115, 20.72], [-17.246, -14.135, 20.802], [-15.933, -18.905, 20.884], [-13.125, -17.94, 20.81], [-18.016, -16.992, 20.829], [-16.837, -21.869, 20.915], [-13.898, -20.854, 20.892], [-18.801, -19.854, 20.918], [-17.536, -24.833, 20.894], [-14.735, -23.856, 20.9], [-19.682, -22.858, 20.942], [-18.273, -27.705, 20.78], [-15.487, -26.76, 20.776], [-20.369, -25.786, 20.846], [-16.913, -15.803, 23.192], [-14.076, -14.836, 23.192], [-11.239, -13.869, 23.192], [-17.687, -18.704, 23.192], [-14.85, -17.737, 23.192], [-12.013, -16.77, 23.192], [-18.46, -21.605, 23.192], [-15.624, -20.638, 23.192], [-12.786, -19.671, 23.192], [-19.234, -24.506, 23.192], [-16.397, -23.538, 23.192], [-13.56, -22.572, 23.192], [-20.008, -27.406, 23.192], [-17.171, -26.439, 23.192], [-14.334, -25.472, 23.192], [-13.646, -16.448, 25.545], [-18.546, -15.481, 25.545], [-15.71, -14.514, 25.545], [-14.42, -19.348, 25.545], [-19.32, -18.382, 25.545], [-16.483, -17.415, 25.545], [-15.194, -22.249, 25.545], [-20.094, -21.282, 25.545], [-17.257, -20.316, 25.545], [-15.967, -25.15, 25.545], [-20.868, -24.183, 25.545], [-18.031, -23.216, 25.545], [-16.741, -28.051, 25.545], [-21.641, -27.084, 25.545], [-18.804, -26.117, 25.545]]}, "structure_relaxed_by_DFT": {"cell_angstrom": [[-7.737, 0.0, 0.0], [-3.869, -14.504, 0.0], [0.0, 0.0, 31.045]], "elements": ["N", "N", "Ta", "Ta", "N", "N", "N", "N", "Ta", "Ta", "N", "N", "Ta", "Ta", "N", "N", "N", "N", "Ta", "Ta", "N", "N", "Ta", "Ta", "N", "N", "N", "N", "Ta", "Ta", "N", "N", "N", "N", "Ta", "Ta", "N", "N", "N", "N", "Ta", "Ta", "N", "N", "Ta", "Ta", "N", "N", "N", "N", "Ta", "Ta", "N", "N", "Ta", "Ta", "N", "N", "N", "N", "Ta", "Ta", "N", "N", "N", "N", "Ta", "Ta", "N", "N", "N", "N", "Ta", "Ta", "N", "N", "Ta", "Ta", "N", "N", "N", "N", "Ta", "Ta", "N", "N", "Ta", "Ta", "N", "N", "N", "N", "Ta", "Ta", "N", "N", "Ag", "Ag", "Ag", "Ag", "Ag", "Ag", "Ag", "Ag", "Ag", "Ag", "Ag", "Ag", "Ag", "Ag", "Ag", "Ag", "Ag", "Ag", "Ag", "Ag", "Ag", "Ag", "Ag", "Ag", "Ag", "Ag", "Ag", "Ag", "Ag", "Ag", "Ag", "Ag", "Ag", "Ag", "Ag", "Ag", "Ag", "Ag", "Ag", "Ag", "Ag", "Ag", "Ag", "Ag", "Ag", "Ag", "Ag", "Ag", "Ag", "Ag", "Ag", "Ag", "Ag", "Ag", "Ag", "Ag", "Ag", "Ag", "Ag", "Ag"], "positions_angstrom": [[-3.87, -14.018, 5.5], [-7.739, -14.018, 5.5], [-5.804, -14.199, 6.056], [-9.673, -14.199, 6.056], [-7.738, -7.69, 6.424], [-3.87, -7.69, 6.424], [-5.804, -5.202, 6.699], [-1.935, -5.202, 6.699], [-7.738, -5.912, 7.091], [-3.869, -5.912, 7.091], [-5.804, -1.407, 6.981], [-1.935, -1.407, 6.981], [-5.804, -3.302, 7.47], [-1.935, -3.302, 7.47], [-7.738, -10.848, 7.608], [-3.87, -10.848, 7.608], [-7.738, -3.711, 7.864], [-3.869, -3.711, 7.864], [-5.804, -11.228, 8.118], [-9.673, -11.228, 8.118], [-5.804, -13.342, 7.839], [-9.673, -13.342, 7.839], [-7.738, -8.68, 8.02], [-3.87, -8.68, 8.02], [-5.804, -9.166, 8.497], [-9.672, -9.166, 8.497], [-7.738, -6.722, 8.84], [-3.869, -6.722, 8.84], [-5.804, -0.456, 8.973], [-1.935, -0.456, 8.973], [-5.804, -2.672, 9.39], [-1.935, -2.672, 9.39], [-7.738, -0.794, 9.492], [-3.869, -0.794, 9.492], [-7.738, -3.066, 9.862], [-3.869, -3.066, 9.862], [-5.804, -11.399, 10.029], [-9.673, -11.399, 10.029], [-7.738, -8.938, 10.435], [-3.869, -8.938, 10.435], [-5.803, -9.448, 10.703], [-9.672, -9.448, 10.703], [-7.737, -4.803, 10.712], [-3.869, -4.803, 10.712], [-7.737, -6.84, 10.85], [-3.869, -6.84, 10.85], [-5.803, -14.38, 11.139], [-9.672, -14.38, 11.139], [-5.803, -7.319, 11.331], [-9.672, -7.319, 11.331], [-7.735, -0.361, 11.657], [-3.869, -0.36, 11.656], [-7.741, -2.382, 11.792], [-3.869, -2.383, 11.79], [-5.804, -12.322, 11.792], [-9.674, -12.317, 11.797], [-7.739, -12.783, 12.098], [-3.87, -12.792, 12.113], [-5.802, -10.35, 12.429], [-9.679, -10.351, 12.431], [-7.741, -4.126, 12.653], [-3.861, -4.124, 12.654], [-7.734, -6.342, 12.947], [-3.868, -6.351, 12.951], [-5.803, -4.462, 13.189], [-1.932, -4.462, 13.184], [-5.803, -6.666, 13.432], [-1.93, -6.671, 13.443], [-7.72, -0.472, 13.675], [-3.869, -0.472, 13.666], [-5.803, -12.569, 13.977], [-9.677, -12.569, 13.982], [-7.744, -12.994, 14.456], [-3.874, -12.993, 14.467], [-5.826, -8.407, 14.425], [-9.616, -8.418, 14.412], [-5.806, -10.479, 14.334], [-9.672, -10.47, 14.343], [-7.737, -3.473, 14.73], [-3.863, -3.462, 14.707], [-7.735, -10.893, 14.865], [-3.872, -10.887, 14.869], [-5.799, -3.879, 15.189], [-1.939, -3.874, 15.205], [-5.783, -5.894, 15.418], [-1.937, -5.909, 15.403], [-7.735, -1.293, 15.393], [-3.871, -1.286, 15.394], [-5.796, -1.906, 15.793], [-1.934, -1.894, 15.784], [-7.75, -13.963, 16.097], [-3.897, -13.974, 16.121], [-5.764, -7.628, 16.212], [-9.652, -7.635, 16.221], [-7.715, -7.97, 16.778], [-3.846, -8.028, 16.576], [-13.518, -16.373, 18.188], [-18.348, -15.355, 18.334], [-15.54, -14.365, 18.301], [-14.186, -19.179, 18.138], [-19.151, -18.206, 18.187], [-16.328, -17.315, 18.191], [-15.089, -22.014, 18.645], [-19.801, -21.011, 18.497], [-17.05, -20.009, 18.371], [-15.861, -25.022, 18.222], [-20.826, -24.188, 18.377], [-18.072, -23.33, 18.585], [-16.526, -27.919, 18.175], [-21.487, -26.937, 18.303], [-18.646, -26.064, 18.29], [-15.191, -16.049, 20.558], [-12.372, -15.114, 20.554], [-17.239, -14.125, 20.622], [-15.912, -18.903, 20.641], [-13.112, -17.944, 20.582], [-18.011, -17.005, 20.613], [-16.856, -21.842, 20.688], [-13.865, -20.788, 20.683], [-18.772, -19.82, 20.698], [-17.512, -24.838, 20.696], [-14.731, -23.85, 20.684], [-19.698, -22.851, 20.724], [-18.252, -27.695, 20.598], [-15.458, -26.74, 20.587], [-20.34, -25.766, 20.643], [-16.916, -15.779, 22.951], [-14.079, -14.812, 22.951], [-11.242, -13.845, 22.951], [-17.69, -18.68, 22.951], [-14.853, -17.713, 22.951], [-12.016, -16.746, 22.951], [-18.464, -21.581, 22.951], [-15.627, -20.614, 22.951], [-12.79, -19.647, 22.951], [-19.237, -24.481, 22.951], [-16.4, -23.514, 22.951], [-13.563, -22.548, 22.951], [-20.011, -27.382, 22.951], [-17.174, -26.415, 22.951], [-14.337, -25.448, 22.951], [-13.649, -16.424, 25.304], [-18.55, -15.457, 25.304], [-15.713, -14.49, 25.304], [-14.423, -19.324, 25.304], [-19.323, -18.358, 25.304], [-16.486, -17.391, 25.304], [-15.197, -22.225, 25.304], [-20.097, -21.258, 25.304], [-17.26, -20.291, 25.304], [-15.97, -25.126, 25.304], [-20.871, -24.159, 25.304], [-18.034, -23.192, 25.304], [-16.744, -28.027, 25.304], [-21.644, -27.06, 25.304], [-18.808, -26.093, 25.304]]}, "run_times": ["search of a film's placings with PET-MAD (156 atoms): 120 s on 16 vCPUs (AMD EPYC).", "r²SCAN+rVV10 relaxation of a slab, 5 runs (60 to 156 atoms): 84 to 730 s each on 16 vCPUs (AMD EPYC, Intel Xeon).", "r²SCAN+rVV10 levels of a slab (156 atoms): 153 s on 16 vCPUs (AMD EPYC)."]}